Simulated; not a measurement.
{"formula": "MgSc3Hf2N6", "space_group": "C2/m", "property": "electric field gradients and quadrupole couplings", "method": {"name": "r²SCAN", "program": "dft", "known_error": "In our tests on 74 crystals, 83 quadrupole couplings of various elements lay typically 10% from the measured ones, and within 25% four times in five, though small ones can be far off."}, "notes": ["The gradients are for atoms at rest. Vzz is the tensor's principal value of largest size. A coupling is the size of eQVzz/h, for the isotope's tabulated quadrupole moment Q (Stone, IAEA, INDC(NDS)-0833, 2021). A site's number counts its element's sites in the structure's order.", "Spin–orbit coupling is left out, which can move the gradients at and beside Hf. In our tests it moved some heavy elements' by next to nothing, and Bi's in Bi₂Se₃ by over half."], "caution": "Some of these results are doubtful; see the notes after them.", "structure": {"cell": {"a": 13.811, "b": 3.179, "c": 6.356, "beta": 103.4}, "sites": [["Mg", "2a", 0, 0, 0], ["Sc", "2c", 0, 0, 0.5], ["Sc", "4i", 0.3372, 0, 0.165], ["Hf", "4i", 0.3374, 0, 0.6733], ["N", "4i", 0.1676, 0, 0.0884], ["N", "4i", 0.1676, 0, 0.5795], ["N", "4i", 0.4975, 0, 0.7453]], "relaxed_in": "r²SCAN", "starting_structure": "a calculated one from the Alexandria database"}, "values": {"sites": {"Mg": {"Vzz_1e21_V_per_m2": 0.17, "asymmetry": 0.16, "isotope": "25Mg", "quadrupole_coupling_size_MHz": 0.817, "highest_NQR_line_MHz": 0.244}, "Sc1": {"Vzz_1e21_V_per_m2": 1.38, "asymmetry": 0.01, "Vzz_axis": "towards a neighbouring N", "isotope": "45Sc", "quadrupole_coupling_size_MHz": 7.36, "highest_NQR_line_MHz": 1.58}, "Sc2": {"Vzz_1e21_V_per_m2": -0.87, "asymmetry": 0.03, "Vzz_axis": "towards a neighbouring N", "isotope": "45Sc", "quadrupole_coupling_size_MHz": 4.65, "highest_NQR_line_MHz": 0.997}, "Hf": {"Vzz_1e21_V_per_m2": -3.04, "asymmetry": 0.52, "isotope": "177Hf", "quadrupole_coupling_size_MHz": 247, "highest_NQR_line_MHz": 51.5}, "N1": {"Vzz_1e21_V_per_m2": 0.44, "asymmetry": 0.22, "isotope": "14N", "quadrupole_coupling_size_MHz": 0.216, "highest_NQR_line_MHz": 0.174}, "N2": {"Vzz_1e21_V_per_m2": -0.33, "asymmetry": 0.35, "isotope": "14N", "quadrupole_coupling_size_MHz": 0.165, "highest_NQR_line_MHz": 0.139}, "N3": {"Vzz_1e21_V_per_m2": -0.8, "asymmetry": 0.02, "isotope": "14N", "quadrupole_coupling_size_MHz": 0.395, "highest_NQR_line_MHz": 0.299}}}, "ground_state": {"method": "r²SCAN", "program": "dft", "energy_above_hull_meV_per_atom": 18, "magnetic_order": "none"}, "notes_on_the_results": {"notes": ["At Mg, Hf, N1, N2 and N3, a coarser mesh of k-points may change the gradient by up to a quarter, or by 0.04 × 10²¹ V/m² where it is small."]}, "run_times": {"this_property": ["r²SCAN single point with electric field gradients, 2 runs (12 atoms): 12 s (756 k-points) and 20 s (1,440 k-points) on 16 vCPUs (AMD EPYC)."]}}